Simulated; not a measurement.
{"formula": "Y2Cu2O2SeS", "space_group": "P4mm", "property": "band gap", "method": {"name": "HSE06, without phonons or spin–orbit coupling, but for the values that name the coupling", "program": "dft", "known_error": "In our tests on 80 compounds of Cu or Ag, HSE06 missed the measured gap by 0.35 eV on average, and was usually too narrow."}, "structure": {"cell": {"a": 3.842, "c": 8.544}, "sites": [["Y", "1a", 0, 0, 0], ["Y", "1b", 0.5, 0.5, 0.2635], ["Cu", "2c", 0.5, 0, 0.6544], ["O", "2c", 0.5, 0, 0.1316], ["Se", "1a", 0, 0, 0.46], ["S", "1b", 0.5, 0.5, 0.8146]], "relaxed_in": "r²SCAN", "starting_structure": "a calculated one from the Open Quantum Materials Database"}, "values": {"band_gap_eV": 2.55, "gap_type": "direct", "valence_top_at": "Γ", "conduction_bottom_at": "Γ", "least_direct_gap_eV": 2.55, "band_gap_with_spin_orbit_eV": 2.52}, "ground_state": {"method": "r²SCAN", "program": "dft", "energy_above_hull_meV_per_atom": 42, "band_gap_eV": 1.86, "magnetic_order": "none"}, "notes_on_the_results": {"notes": ["The gap with spin–orbit coupling is HSE06's, less the 0.03 eV that the coupling takes from the gap in r²SCAN on this structure."]}, "run_times": {"this_property": ["HSE06 single point with band energies (8 atoms, 72 k-points, bands at 2 k-points): 17 s on 16 vCPUs (AMD EPYC).", "r²SCAN+SOC single point with band energies (8 atoms, 72 k-points, with a search for the band edges over many further k-points): 22 s on 16 vCPUs (AMD EPYC).", "Together these used 10 vCPU-minutes.", "Of these, the runs added for a study of the band edges with spin–orbit coupling (methods run: r²SCAN+SOC) used 5.9 vCPU-minutes.", "A calculation may also rest on runs that weren't added for it."]}}